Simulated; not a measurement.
{"formula": "Sr3Au5", "space_group": "Cmcm", "property": "optical response and colour of a metal", "method": {"name": "r²SCAN", "program": "dft", "known_error": "In our tests on 21 metals, its reflectance near 633 nm missed the measured one by 4 percentage points in the median, but by 19 to 28 in copper, TiN and AuAl₂, and in an earlier test by 38 in VN."}, "notes": ["The spectrum is that of independent particles, without local fields or spin–orbit coupling. The free electrons' damping isn't calculated, but taken as 0.1 eV. The transitions between bands are smeared by 0.1 eV, and their lifetimes, which would smooth peaks and dips, are left out.", "A reflectance is a flat surface's at normal incidence, and the colour is that of its mirror reflection in daylight. They and ε are means over polarisations. The film is free-standing and has that mean ε, and the sunlight is AM1.5G. The sphere is far smaller than the wavelength, and a value for a range is a mean over photon energy. The dip is the lowest clear local minimum from 390 to 750 nm, and its place is only rough.", "r²SCAN puts the filled d bands of Au too high, so any transitions from them begin too low, in a true metal by some tenths of an eV.", "The lowest plasmon is taken as the first energy at which ε₁ rises through zero with an ε₂ under 2, or under 5 if that zero is sharp."], "values": {"unscreened_plasma_energy_of_free_electrons_eV": 3.15, "least_unscreened_plasma_energy_over_polarisations_eV": 2.56, "polarisation_of_plasmon_and_onset": "along c", "lowest_plasmon_eV": null, "interband_onset_eV": null, "reflectance_percent": {"450 nm": 44, "550 nm": 49, "633 nm": 44, "650 nm": 45}, "permittivity_at_633_nm": {"ε1": -0.55, "ε2": 11}, "dip_in_reflectance": {"wavelength_nm": 620, "reflectance_percent": 44}, "interband_ε2": {"0.5 eV": 55, "0.75 eV": 47, "1 eV": 25, "1.25 eV": 19, "1.5 eV": 14, "2 eV": 11, "3 eV": 7.1, "5 eV": 4.7}, "plasmonic_quality_−ε1/ε2_at_633_nm": 0.05, "colour_CIELAB": {"L*": 74, "a*": -6, "b*": 3, "C*": 6}, "sunlight_absorbed_by_an_opaque_piece_percent": 45, "daylight_through_a_10_nm_film_percent": 36, "width_of_hyperbolic_range_eV": 0.0, "absorption_of_a_small_sphere_in_water_um2_per_um3": {"400 to 700 nm": 27, "700 to 1350 nm": 8.6}, "mean_interband_ε2_from_800_to_2500_nm": 31}, "structure": {"cell": {"a": 4.613, "b": 11.314, "c": 16.134}, "sites": [["Sr", "4c", 0, 0.1297, 0.25], ["Sr", "8f", 0, 0.4011, 0.0974], ["Au", "4c", 0, 0.8485, 0.25], ["Au", "8f", 0, 0.1057, 0.0433], ["Au", "8f", 0, 0.301, 0.6118]], "relaxed_in": "r²SCAN", "starting_structure": "a guess, made by putting other elements into another crystal's structure, and relaxing or resizing it with learned potentials"}, "ground_state": {"method": "r²SCAN", "program": "dft", "energy_above_hull_meV_per_atom": 3, "magnetic_order": "none"}, "notes_on_the_results": {"notes": ["The free electrons' plasma energy is 3.15 eV (3.3 along a, 2.6 along b and 3.5 along c). The plasmon is given for light polarised along c, where the crystal conducts best. That polarisation's ε₁ first rises through zero at 2.74 eV, but with an ε₂ of 6.7 that is too damped to count as a plasmon. That polarisation has no plasmon up to 23 eV. By axis, the lowest plasmons are: 7.58 eV (a zero at 3.54 eV is too damped) along a, none under 8 eV (a zero at 0.34 eV is too damped) along b and none under 8 eV (a zero at 2.74 eV is too damped) along c.", "For light polarised along c, the ε₂ of the transitions between bands is already over 1 at 0.3 eV, the lowest energy that is looked at, so no onset is given.", "At 633 nm, by axis, ε is −1.7 + 12i along a, 0.43 + 9.4i along b and −0.34 + 10i along c. Depending on the polarisation, it reflects 48% along a, 40% along b and 43% along c, a contrast of 8 points.", "The absorption of a small sphere of it in water has no strong, clear peak between 0.5 and 5 eV, but rises to 76 μm² per μm³ by 5 eV. The sphere's plasmon needs ε₁ near −3.5 and a small ε₂.", "From 3.54 eV to 4.40 eV, ε₁ is negative for one polarisation and positive for another, and that is the widest of several such stretches. But to count as hyperbolic it has to be larger in size than ε₂ in both, and no such range is 0.05 eV wide. Within that stretch it comes nearest at 4.23 eV, where ε is 0.94 + 6.3i along a, 0.38 + 6.1i along b and −0.81 + 5.8i along c."]}, "run_times": {"this_property": ["r²SCAN single point with independent-particle optics (16 atoms, 160 k-points, 40-point k-mesh for the optics, 273 bands, k·p interpolation between the k-points): 1.8 min on 16 vCPUs (Intel Xeon)."]}}